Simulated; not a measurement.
{"formula": "CsK2Pt3P2", "space_group": "R-3m", "property": "plasma frequency and Fermi velocity", "method": {"name": "r²SCAN+rVV10", "program": "The DFT code and BoltzTraP2 26.3.1", "known_error": "In our tests on 28 metals, its plasma frequencies missed the measured ones by 13% in the median and were mostly too high, most of all in the magnets Fe and FeSn, at 1.7 and 2.6 times the measured."}, "notes": ["BoltzTraP2 interpolated the bands from 2480 irreducible k-points. The sums over the Fermi surface are at 300 K, without spin–orbit coupling. The plasma frequency is Drude's, unscreened. All electrons are taken to have one mean free path λ, which isn't calculated. Correlations that make electrons heavier are left out."], "structure": {"cell": {"a": 5.648, "c": 20.798}, "sites": [["Cs", "3a", 0, 0, 0], ["K", "6c", 0, 0, 0.4138], ["Pt", "9d", 0.5, 0, 0.5], ["P", "6c", 0, 0, 0.2477]], "relaxed_in": "r²SCAN+rVV10", "starting_structure": "a calculated one from the Open Quantum Materials Database"}, "values": {"plasma_frequency_eV": 2.55, "rms_fermi_velocity_1e5_m_per_s": 3.06, "resistivity_times_mean_free_path_1e-16_ohm_m2": 26.1, "lowest_plasma_frequency_eV": 1.5, "highest_plasma_frequency_eV": 2.94, "resistivity_times_mean_free_path_along_best_axis_1e-16_ohm_m2": 21.1, "resistivity_times_mean_free_path_along_worst_axis_1e-16_ohm_m2": 48.8}, "ground_state": {"method": "r²SCAN+rVV10", "program": "dft", "energy_above_hull_meV_per_atom": 5, "magnetic_order": "none"}, "notes_on_the_results": {"notes": ["The plasma frequency is 2.94 eV in the ab plane and 1.50 along c, with a root mean square of 2.55. On their own k-mesh, these sums have 0.64 states per eV and atom at the Fermi level.", "The resistivity times λ is 21.1 × 10⁻¹⁶ Ω m² in the ab plane and 48.8 along c, with a harmonic mean of 26.1."]}, "run_times": {"this_property": ["r²SCAN+rVV10 single point with band energies (8 atoms, 245 k-points, bands at 55 k-points): 20 s on 4 vCPUs (Intel Xeon).", "r²SCAN+rVV10 single point with band energies, 9 runs (8 atoms, 245 k-points): from 9 s (bands at 144 k-points) to 33 s (bands at 1,240 k-points) on 16 vCPUs (Intel Xeon), summing to 3.1 min.", "BoltzTraP2, band interpolation and Boltzmann transport, 5 runs (8 atoms, 3 bands): from 3 s (55 irreducible k-points) to 40 s (2,480 irreducible k-points) on 4 vCPUs (AMD EPYC), summing to 55 s.", "Together these used 54 vCPU-minutes."]}}